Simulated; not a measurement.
{"formula": "NiPd5Se", "space_group": "P4/mmm", "property": "Bader charges", "method": {"name": "r²SCAN, with Bader's analysis of the density", "program": "our DFT code", "known_error": "In our tests on over 100 crystals, our DFT code's and VASP's mean charges of an element differed by 0.01 e in the median, and by about 0.3 e at most, in perchlorates, where our DFT code's match a calculation with all the electrons."}, "notes": ["Sites are numbered by element in the order of the structure's list, and are given only where an element's atoms differ by 0.05 e or more.", "A Bader charge is not an oxidation state: in a salt it's usually smaller, and in an alloy it also counts how the atoms share the space.", "Our own script averages the atoms' charges, and gives any maximum of the density on a bond between two like atoms of a non-metal or metalloid to those atoms.", "The remaining notes are on the crystal's structure and ground state.", "r²SCAN can give a metal moments that are too large, or that the real one lacks, and can choose the wrong order."], "caution": "Some of these results are doubtful; see the notes after them.", "structure": {"cell": {"a": 3.941, "c": 7.016}, "sites": [["Ni", "1a", 0, 0, 0], ["Pd", "1c", 0.5, 0.5, 0], ["Pd", "4i", 0, 0.5, 0.2682], ["Se", "1d", 0.5, 0.5, 0.5]], "relaxed_in": "r²SCAN", "starting_structure": "a calculated one from the Alexandria database"}, "values": {"mean_charges_e": null}, "ground_state": {"method": "r²SCAN", "program": "our DFT code", "energy_above_hull_meV_per_atom": 39, "magnetic_order": "antiferromagnetic", "kind_of_order_is_decided_in_this_method": false}, "notes_on_the_results": {"notes": ["A run for this analysis departs from the ground state's: a moment differs by 0.16 μB. So one of the two isn't converged, or they are in different states. For that reason its figures, which follow, don't count as the crystal's values.", "Bader charges, in e, as each element's mean: Ni +0.42, Pd −0.06 and Se −0.12.", "Where an element's atoms differ, their charges by site are: Pd1 −0.14 and Pd2 −0.04.", "The atoms' regions have mean volumes, in Å³, of: Ni 11.5, Pd 16.2 and Se 16.4.", "The remaining notes are on the crystal's structure and ground state.", "The magnetic order is undecided, since the lowest states are too close to rank with confidence.", "In its magnetic order, a distortion strains the crystal by up to 0.7% and shifts atoms by up to 0.02 Å, which is averaged out in the structure that is given."]}, "run_times": {"this_property": ["Our DFT code, r²SCAN single point with Bader charges (14 atoms, 400 k-points, spin-polarised): 54 s on 16 vCPUs (AMD EPYC)."]}}